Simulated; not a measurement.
{"series": "Core levels after adsorption of compounds of Ta on fluorinated monoclinic HfO₂(-111), with 18.3 F per nm²", "what_changes": "the ligands", "about": "These values are gathered from the members' own records, and the series may have further members that aren't given here. A pair of members is compared in the methods that have both. The methods disagree on it if two put it in opposite orders, each by more than any stated margin, and it's otherwise too close to tell if one is within that margin. Signs are counted likewise. A percentage is null where the mean size is within the margin. Agreement between methods doesn't show that they're right.", "quantities": [{"quantity": "Ta 4f7/2 binding energy from the clean face's vacuum level, in eV", "methods_and_checks": ["Plane-wave PAW DFT in VASP 6.6.1, as the difference of total energies with and without a core hole, corrected on a surface for the hole's periodic images. Each functional takes the same structure, which r²SCAN+rVV10 in our DFT code relaxed, mostly from a learned potential's proposal. Each element's binding energies are tied to one measured line, so the functionals' agreement on their size shows little, and it's their changes between members that test them. The runs have a frozen core, and on our test molecules r²SCAN's 2p shifts of Al, Si, P and S were on average 6 to 7% larger than all-electron PySCF's, by up to 0.6 eV, and some metals' were off by as large a share or more. A small shift whose initial- and final-state parts nearly cancel can be off by a larger one. A member with unlike atoms of an element gives the sort that its note names. Unless the quantity names an element, that atom can be of another element from one member to the next, as the one that binds comes first. Outside metals each face has its own zero, its vacuum level, so a change of binding energy between faces includes that of their potentials, and spectra wouldn't show it as it stands. Members can differ in their site and coverage, and their own records have the known errors."], "members": [{"member": "TaCl5", "note": "4f7/2 of Ta in TaCl5, bonded to 5 Cl, and to F of the surface; its own record has a doubt; its sort is unchecked against measurements", "r²SCAN": 34.35, "HSE06": 34.42, "PBEsol": 33.64}, {"member": "Ta(NMe2)5", "note": "4f7/2 of Ta in Ta(NMe2)5, bonded to 5 N; its sort is unchecked against measurements", "r²SCAN": 32.86, "HSE06": 32.9, "PBEsol": 32.31}], "agreement": {"margin": 0.1, "all methods": {"on_each_member's_sign": {"agree": 2, "disagree": 0}, "on_each_pair's_order": {"agree": 1, "disagree": 0}}, "HSE06 against r²SCAN": {"on_each_member's_sign": {"agree": 2, "disagree": 0}, "on_each_pair's_order": {"agree": 1, "disagree": 0}, "mean_difference": 0.055, "mean_absolute_difference_as_percent_of_the_mean_size": 0.2, "mean_absolute_difference_in_changes_between_members_as_percent_of_their_mean_size": 2.0}, "PBEsol against r²SCAN": {"on_each_member's_sign": {"agree": 2, "disagree": 0}, "on_each_pair's_order": {"agree": 1, "disagree": 0}, "mean_difference": -0.63, "mean_absolute_difference_as_percent_of_the_mean_size": 1.9, "mean_absolute_difference_in_changes_between_members_as_percent_of_their_mean_size": 10.7}}}, {"quantity": "shift of the named atom's line from the free molecule's, in eV", "methods_and_checks": ["Plane-wave PAW DFT in VASP 6.6.1, as the difference of total energies with and without a core hole, corrected on a surface for the hole's periodic images. Each functional takes the same structure, which r²SCAN+rVV10 in our DFT code relaxed, mostly from a learned potential's proposal. Each element's binding energies are tied to one measured line, so the functionals' agreement on their size shows little, and it's their changes between members that test them. The runs have a frozen core, and on our test molecules r²SCAN's 2p shifts of Al, Si, P and S were on average 6 to 7% larger than all-electron PySCF's, by up to 0.6 eV, and some metals' were off by as large a share or more. A small shift whose initial- and final-state parts nearly cancel can be off by a larger one. A member with unlike atoms of an element gives the sort that its note names. Unless the quantity names an element, that atom can be of another element from one member to the next, as the one that binds comes first. Outside metals each face has its own zero, its vacuum level, so a change of binding energy between faces includes that of their potentials, and spectra wouldn't show it as it stands. Members can differ in their site and coverage, and their own records have the known errors."], "members": [{"member": "TaCl5", "note": "4f7/2 of Ta in TaCl5, bonded to 5 Cl, and to F of the surface; counted from free TaCl5's Ta bonded to 5 Cl; its own record has a doubt; its sort is unchecked against measurements", "r²SCAN": 0.5, "HSE06": 0.57, "PBEsol": 0.39}, {"member": "Ta(NMe2)5", "note": "4f7/2 of Ta in Ta(NMe2)5, bonded to 5 N; counted from free Ta(NMe2)5's Ta bonded to 5 N; its sort is unchecked against measurements", "r²SCAN": 3.48, "HSE06": 3.56, "PBEsol": 3.42}], "agreement": {"margin": 0.1, "all methods": {"on_each_member's_sign": {"agree": 2, "disagree": 0}, "on_each_pair's_order": {"agree": 1, "disagree": 0}}, "HSE06 against r²SCAN": {"on_each_member's_sign": {"agree": 2, "disagree": 0}, "on_each_pair's_order": {"agree": 1, "disagree": 0}, "mean_difference": 0.075, "mean_absolute_difference_as_percent_of_the_mean_size": 3.8, "mean_absolute_difference_in_changes_between_members_as_percent_of_their_mean_size": 0.3}, "PBEsol against r²SCAN": {"on_each_member's_sign": {"agree": 2, "disagree": 0}, "on_each_pair's_order": {"agree": 1, "disagree": 0}, "mean_difference": -0.085, "mean_absolute_difference_as_percent_of_the_mean_size": 4.3, "mean_absolute_difference_in_changes_between_members_as_percent_of_their_mean_size": 1.7}}}, {"quantity": "shift from the substrate's own line, of a surface atom that the species has changed, in eV", "methods_and_checks": ["Plane-wave PAW DFT in VASP 6.6.1, as the difference of total energies with and without a core hole, corrected on a surface for the hole's periodic images. Each functional takes the same structure, which r²SCAN+rVV10 in our DFT code relaxed, mostly from a learned potential's proposal. Each element's binding energies are tied to one measured line, so the functionals' agreement on their size shows little, and it's their changes between members that test them. The runs have a frozen core, and on our test molecules r²SCAN's 2p shifts of Al, Si, P and S were on average 6 to 7% larger than all-electron PySCF's, by up to 0.6 eV, and some metals' were off by as large a share or more. A small shift whose initial- and final-state parts nearly cancel can be off by a larger one. A member with unlike atoms of an element gives the sort that its note names. Unless the quantity names an element, that atom can be of another element from one member to the next, as the one that binds comes first. Outside metals each face has its own zero, its vacuum level, so a change of binding energy between faces includes that of their potentials, and spectra wouldn't show it as it stands. Members can differ in their site and coverage, and their own records have the known errors."], "members": [{"member": "TaCl5", "note": "4f7/2 of surface Hf bonded to 5 F and 2 O, and to Cl of the species; its own record has a doubt; its sort is unchecked against measurements. Its energy was slow to settle, probably as electrons drifted into a level that the hole pulls down, so every functional's value may include some or all of that transfer.", "r²SCAN": 1.93, "HSE06": 2.01, "PBEsol": 1.8}, {"member": "Ta(NMe2)5", "note": "4f7/2 of surface Hf bonded to 4 F and O, and to 2 N of the species; its sort is unchecked against measurements", "r²SCAN": 0.75, "HSE06": 0.76, "PBEsol": 0.75}], "agreement": {"margin": 0.1, "all methods": {"on_each_member's_sign": {"agree": 2, "disagree": 0}, "on_each_pair's_order": {"agree": 1, "disagree": 0}}, "HSE06 against r²SCAN": {"on_each_member's_sign": {"agree": 2, "disagree": 0}, "on_each_pair's_order": {"agree": 1, "disagree": 0}, "mean_difference": 0.045, "mean_absolute_difference_as_percent_of_the_mean_size": 3.4, "mean_absolute_difference_in_changes_between_members_as_percent_of_their_mean_size": 5.9}, "PBEsol against r²SCAN": {"on_each_member's_sign": {"agree": 2, "disagree": 0}, "on_each_pair's_order": {"agree": 1, "disagree": 0}, "mean_difference": -0.065, "mean_absolute_difference_as_percent_of_the_mean_size": 4.9, "mean_absolute_difference_in_changes_between_members_as_percent_of_their_mean_size": 11.0}}}]}